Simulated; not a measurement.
{"formula": "HoCu3Mn4O12", "space_group": "Im-3", "property": "magnetic ordering temperature, exchange couplings and magnons", "method": {"name": "r²SCAN linear response, with a classical Monte Carlo", "program": "Our DFT code and UppASD 6.0.2"}, "notes": ["The spins are turned slightly, with all the electrons free to relax, and the energy is mapped on E = −Σ J e·e over pairs of unit vectors, so a positive J favours parallel spins.", "The response leaves out the U with which the crystal was relaxed.", "The Curie–Weiss temperature is much rougher than an ordering temperature, and can have the wrong sign where couplings compete.", "A coupling's neighbours are the number of such pairs that an atom of its first site has, on average.", "The remaining notes are on the crystal's structure and ground state.", "Ho is calculated as trivalent, with its 4f electrons held in the core, so their moment and levels are left out. Its PAW file is pslibrary's, regenerated with an added f projector that was set by agreement with VASP.", "r²SCAN+U can choose the wrong magnetic order, or give one to a crystal that really has none."], "caution": "Some of these results are doubtful; see the notes after them.", "values": {"curie_temperature_without_4f_moments_K": 303, "mean_field_temperature_without_4f_moments_K": 344, "curie_weiss_temperature_without_4f_moments_K": 344, "model_keeps_the_order": true, "magnon_bandwidth_meV": 89, "spin_wave_stiffness_meV_Å2": 339, "exchange_stiffness_pJ_per_m": 7.1, "mean_spins_with_what_they_induce_μB": {"Mn": 2.5}, "chief_couplings": [{"pair": "Mn–Mn", "distance_Å": 3.63, "neighbours": 6, "J_meV": 3.14}, {"pair": "Mn–Mn", "distance_Å": 5.13, "neighbours": 12, "J_meV": 4.19}, {"pair": "Mn–Mn", "distance_Å": 6.28, "neighbours": 6, "J_meV": 1.57}, {"pair": "Mn–Mn", "distance_Å": 6.28, "neighbours": 2, "J_meV": -0.13}, {"pair": "Mn–Mn", "distance_Å": 7.25, "neighbours": 6, "J_meV": 2.84}, {"pair": "Mn–Mn", "distance_Å": 8.11, "neighbours": 12, "J_meV": -0.47}, {"pair": "Mn–Mn", "distance_Å": 8.11, "neighbours": 12, "J_meV": -0.2}]}, "structure": {"cell": {"a": 7.251}, "sites": [["Ho", "2a", 0, 0, 0], ["Cu", "6b", 0, 0.5, 0.5], ["Mn", "8c", 0.25, 0.25, 0.25], ["O", "24g", 0, 0.1777, 0.2967]], "relaxed_in": "r²SCAN+U (U = 3 eV on Cu and 1.7 eV on Mn)", "starting_structure": "a calculated one from the Materials Project"}, "ground_state": {"method": "r²SCAN+U", "program": "our DFT code", "energy_above_hull_meV_per_atom": 6, "magnetic_order_without_4f_moments": "ferrimagnetic"}, "notes_on_the_results": {"notes": ["An oxide or a halide without a gap is often a false metal, whose couplings can be far from the real crystal's.", "In this calculation it is a metal. The moment on Cu (0.58 μB) counts as induced, and not as a spin. Induced moments are by Hirshfeld's partitioning. The 4f spins of Ho are left out, since those electrons are held in the core. So these results are for the other spins alone. In the real crystal the 4f spins couple to those, which can change the order, its temperature and its magnons, most where the other spins' own couplings are weak.", "All of one atom's couplings add up to: Mn +89.0 meV. The model fades them out between 12 and 24 Å, and each sum is of the faded ones, though the chief couplings are given whole.", "In the model this order is stable against every small turn, so no spiral, canting or other order lies lower.", "The magnons are from linear spin-wave theory without anisotropy. The higher magnons would be broadened by the electrons' spin flips.", "The response is on a k-mesh of 512 points, with a smearing of 0.1 eV.", "A metal's distant couplings converge slowly. In our test on 142 metals of up to 16 atoms, by the force theorem, a k-mesh 1.5 times as fine, with the couplings faded out by 36 Å, changed the mean-field temperature by a median 1%. It changed those stiffnesses and magnon speeds that we would give as values by a median 3%, and one in ten by over 14%, and it reversed the order's stability against small turns in 9 of the metals.", "The remaining notes are on the crystal's structure and ground state.", "The ground state's Fermi level lies about 0.6 eV above a gap of about 0.4 eV, with 1 electron between them for every 20 atoms.", "The crystal comes out as a metal with its U, which suits insulators: a U favours moments, and an order of charges or orbitals that would open a gap can be missed."]}, "run_times": {"this_property": ["Our DFT code, r²SCAN single point (20 atoms, 5×5×5 k-mesh, spin-polarised, light settings): 23 s on 4 vCPUs (AMD EPYC).", "Our DFT code, r²SCAN single point with exchange couplings (20 atoms, 8×8×8 k-mesh, spin-polarised): 11 min on 8 vCPUs (Intel Xeon).", "UppASD, classical Heisenberg Monte Carlo temperature scan with the model's ground state and spin waves (4 spins and 2,424 couplings per cell, supercells of some thousands of spins): 6.0 min on 2 vCPUs (AMD EPYC).", "Together these used 1.7 vCPU-hours."]}}